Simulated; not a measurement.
{"formula": "Ni9Ge2Sb", "space_group": "P4/mmm", "property": "electric field gradients and quadrupole couplings", "method": {"name": "r²SCAN", "program": "our DFT code", "known_error": "In our tests on 74 crystals, 83 quadrupole couplings of various elements lay typically 10% from the measured ones, and within 25% four times in five, though small ones can be far off."}, "notes": ["The gradients are for atoms at rest. Vzz is the tensor's principal value of largest size. A coupling is the size of eQVzz/h, for the isotope's tabulated quadrupole moment Q (Stone, IAEA, INDC(NDS)-0833, 2021). A site's number counts its element's sites in the structure's order.", "Spin–orbit coupling is left out, which can move the gradients at and beside Sb. In our tests it moved some heavy elements' by next to nothing, and Bi's in Bi₂Se₃ by over half.", "The gradient at Ni1, Ni2, Ni3 and Ni4 is less sure than the known error says. In our repeats of gradients over 0.3 × 10²¹ V/m² that passed our other checks, our DFT code's and VASP's sizes differed by over a quarter at 17 of 48 sites of Ni and 12 of 44 of Ir, against 4% of all others."], "caution": "Some of these results are doubtful; see the notes after them.", "structure": {"cell": {"a": 3.595, "c": 10.708}, "sites": [["Ni", "1a", 0, 0, 0], ["Ni", "2e", 0, 0.5, 0.5], ["Ni", "2g", 0, 0, 0.3373], ["Ni", "4i", 0, 0.5, 0.1764], ["Ge", "2h", 0.5, 0.5, 0.3392], ["Sb", "1c", 0.5, 0.5, 0]], "relaxed_in": "r²SCAN", "starting_structure": "a calculated one from the Alexandria database"}, "values": {"sites": {"Ni1": {"Vzz_1e21_V_per_m2": -5.46, "asymmetry": 0.0, "isotope": "61Ni", "quadrupole_coupling_size_MHz": 21.4, "highest_NQR_line_MHz": 10.7}, "Ni2": {"Vzz_1e21_V_per_m2": -5.24, "asymmetry": 0.15, "isotope": "61Ni", "quadrupole_coupling_size_MHz": 20.5, "highest_NQR_line_MHz": 10.3}, "Ni3": {"Vzz_1e21_V_per_m2": -5.45, "asymmetry": 0.0, "isotope": "61Ni", "quadrupole_coupling_size_MHz": 21.4, "highest_NQR_line_MHz": 10.7}, "Ni4": {"Vzz_1e21_V_per_m2": -5.41, "asymmetry": 0.09, "isotope": "61Ni", "quadrupole_coupling_size_MHz": 21.2, "highest_NQR_line_MHz": 10.6}, "Ge": {"Vzz_1e21_V_per_m2": -0.59, "asymmetry": 0.0, "isotope": "73Ge", "quadrupole_coupling_size_MHz": 2.79, "highest_NQR_line_MHz": 0.465}, "Sb": {"Vzz_1e21_V_per_m2": 3.25, "asymmetry": 0.0, "Vzz_axis": "along c", "isotope": "121Sb", "quadrupole_coupling_size_MHz": 42.6, "highest_NQR_line_MHz": 12.8}}}, "ground_state": {"method": "r²SCAN", "program": "our DFT code", "energy_above_hull_meV_per_atom": 17, "magnetic_order": "none"}, "notes_on_the_results": {"notes": ["By Löwdin's projections, Sb's p orbital along the axis of Vzz holds 1.17 electrons, and the two across it 1.19 each on average. These counts move charge from anions to cations, so they compare only between sites with like neighbours, and to about 0.03 electron. In our tests an imbalance of under 0.2 electron followed the gradient poorly.", "At Ni1, Ni2, Ni3, Ni4 and Ge, a coarser mesh of k-points may change the gradient by up to a quarter, or by 0.04 × 10²¹ V/m² where it is small."]}, "run_times": {"this_property": ["Our DFT code, r²SCAN single point with electric field gradients (12 atoms, 1,296 k-points): 12 s on 16 vCPUs (AMD EPYC).", "Our DFT code, r²SCAN single point with electric field gradients (12 atoms, 600 k-points): 42 s on 4 vCPUs (AMD EPYC).", "Our DFT code, r²SCAN single point (12 atoms, 600 k-points): 45 s on 4 vCPUs (AMD EPYC).", "Together these used 9.0 vCPU-minutes."]}}